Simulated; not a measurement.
{"material": "amorphous SiO₂/largely crystalline HfO₂ with an oxide layer of 75% P and 25% La", "family": "dipole layers between amorphous silica and largely crystalline hafnia", "design": {"dopant": "La", "codopant": "P", "share": 75}, "added_cations_1e14_per_cm2": {"La": 1.81, "P": 5.44}, "method": "Learned potentials made this structure. NEP89 quenched the two films, and PET-MAD relaxed them, and then, with every mass set to 25 u, melted the middle of the stack at 5000 K, held it at 3200 K for 4.5 ps, cooled it to 1400 K in 9 ps and then to 100 K, and relaxed it. r²SCAN at 500 eV (PAW, Γ point, dipole correction) then relaxed it for up to 12 steps, towards 0.12 eV/Å. Atoms tagged 0 stayed where the potentials put them, and those tagged 2 moved as one body. The undoped stacks' and crystalline oxides' values were calculated beforehand in the DFT code, with the same PAW files. A threshold shift is the vacuum step of a blank, which is the same stack with a layer of HfO₂, less this stack's. In trials with P alone, no chain of bonds joined the silica to the hafnia in 3 of 16 cells. The shift of such a cell is that of two separate faces with the oxide between them, and not of a bonded gate stack.", "check_against_measurements": "This method missed its check: for six elements, differences between mean shifts were 0.32 V off, where 0.25 was allowed and predicting no change gives 0.44. That supports a large change's direction, and not its size. The other quantities are unchecked. No measured shift was compared for P.", "limits": "There is no silicon channel, gate metal or fixed charge, and the layer was put at the interface by hand. The potentials have no explicit long-range electrostatics. PET-MAD's energies favour large dipoles more than r²SCAN's do, so it probably exaggerates differences between layers. The slab's free faces can set its gap. The melt's height is fixed by an assumed volume for each oxide, which the added thickness mostly repeats.", "note": "This is one small glass. Its step scatters from glass to glass by 0.6 to 1.2 V, depending on the layer, so only the mean of many is a prediction. A state's shares are as the DFT code divides it among the atoms, and another division would give other shares.", "zero_of_the_shifts": "The blank only adds HfO₂ to HfO₂, which should shift nothing, yet its vacuum step lies 0.26 ± 0.05 V from that of the stack with no layer, for an unknown cause. So the zero of these shifts is unsure by about that much, and those from the blank were mostly more negative than the measured ones.", "threshold_shift_of_all_cells_V": {"mean": -0.51, "standard_error": 0.103, "cells": 127, "mean_from_the_stack_with_no_layer": -0.246}, "r2SCAN": {"vacuum_step_hafnia_less_silica_eV": 0.506, "slab_gap_eV": 3.7, "highest_filled_state_shares": {"Si": 0.0, "O": 0.95, "Hf": 0.05, "P": 0.0, "La": 0.0}, "lowest_empty_state_shares": {"Si": 0.28, "O": 0.71, "Hf": 0.0, "P": 0.0, "La": 0.0}, "threshold_shift_V": -2.372, "largest_force_left_eV_per_angstrom": 0.089, "dopants": {"La": {"effective_coordination_number": 5.17, "oxygen_bond_angstrom": 2.423, "share_of_its_oxygens_on_Si": 0.0, "share_of_its_oxygens_on_Hf": 0.67}, "P": {"effective_coordination_number": 3.93, "oxygen_bond_angstrom": 1.537, "share_of_its_oxygens_on_Si": 0.21, "share_of_its_oxygens_on_Hf": 0.62}}, "Si_O_Si_bridges": 44, "oxygens_on_one_Si": 8, "O_O_bonds": 0}, "structure_from_the_learned_potentials": {"cell_angstrom": [10.5, 10.5, 30.0], "elements": "Si O O O O Si O Si O O O O O O O O Si O O O O Si Si O Si Si Si Si O O O O O O O O O Si O O O Si Si O O O Si O Si Si Si Si O O Si O O O O O O O Si Si O O Si Si O Si O O O O O O O Hf O O O O O O Hf Hf Hf Hf Hf Hf Hf O O Hf Hf Hf Hf Hf Hf Hf Hf Hf Hf O O O O O Hf O O O Hf O O Hf O O O O O O O O O O O O O Hf O O Hf O O O O O Hf O O O O O P O P O La O O O O O O O P O P O O La O O O O O P O P", "tags": "00000110011001011111111110001000100000011011111001110100100101001111111022111212111212111222212111111221221221112122111222122212221122221112211211111111111111111111111111", "positions_angstrom": [[9.438, 1.567, 7.283], [3.667, 6.087, 7.442], [10.252, 8.343, 5.663], [7.912, 2.169, 7.436], [0.241, 3.894, 8.564], [10.432, 9.186, 11.496], [5.241, 0.797, 13.526], [0.986, 3.529, 7.191], [6.335, 0.138, 7.198], [7.447, 5.392, 11.159], [6.407, 0.1, 11.231], [3.45, 8.221, 8.966], [4.907, 9.695, 5.306], [1.466, 2.291, 10.48], [9.073, 8.654, 8.162], [2.041, 3.961, 12.706], [1.762, 7.006, 11.398], [8.123, 2.016, 11.064], [1.297, 6.081, 10.144], [9.753, 9.238, 12.926], [1.442, 8.592, 11.381], [6.422, 6.519, 10.577], [8.986, 2.161, 12.482], [3.385, 6.971, 11.618], [10.5, 5.18, 9.579], [6.342, 1.71, 7.553], [2.511, 9.424, 8.376], [1.383, 8.343, 5.866], [9.273, 9.754, 15.334], [2.467, 2.821, 7.313], [5.47, 8.047, 7.246], [5.261, 2.635, 6.737], [8.465, 3.631, 12.959], [9.355, 0.16, 6.502], [1.267, 4.969, 6.517], [10.402, 2.577, 6.427], [9.43, 6.233, 8.903], [3.481, 10.419, 5.718], [10.253, 1.352, 8.677], [1.906, 10.428, 9.431], [5.266, 6.329, 9.447], [2.72, 5.62, 6.196], [4.477, 2.108, 12.888], [9.877, 4.602, 10.963], [6.116, 1.837, 9.178], [5.75, 6.89, 12.039], [1.64, 2.542, 12.092], [7.583, 8.795, 5.917], [6.082, 9.27, 6.382], [6.544, 1.66, 10.729], [5.944, 10.104, 12.7], [8.84, 7.654, 9.363], [2.229, 6.995, 5.432], [10.36, 0.165, 10.903], [9.071, 9.065, 6.573], [2.196, 9.582, 5.147], [0.117, 2.156, 12.604], [1.453, 8.596, 7.472], [3.56, 4.339, 5.53], [7.302, 7.654, 9.847], [3.37, 10.364, 7.358], [9.624, 8.078, 10.676], [4.518, 7.212, 8.255], [3.714, 2.834, 6.216], [8.489, 1.037, 13.516], [1.155, 6.563, 12.832], [8.667, 9.964, 13.885], [8.729, 4.93, 12.059], [4.445, 1.785, 17.147], [0.766, 0.986, 9.842], [5.437, 2.498, 11.603], [3.457, 1.497, 5.286], [0.127, 9.781, 22.826], [3.631, 2.007, 23.034], [1.817, 3.383, 21.275], [0.029, 8.271, 19.062], [4.502, 0.805, 19.886], [7.13, 0.534, 24.415], [5.356, 3.368, 21.048], [7.126, 9.78, 22.828], [3.399, 3.21, 19.28], [5.105, 5.867, 20.861], [9.651, 5.562, 19.071], [5.378, 6.941, 24.846], [7.12, 4.62, 20.735], [3.629, 0.533, 24.414], [10.498, 4.636, 20.773], [8.681, 7.36, 19.725], [2.714, 4.178, 14.643], [1.878, 8.372, 23.311], [8.879, 3.125, 23.33], [8.877, 4.499, 24.8], [1.88, 1.684, 24.85], [10.184, 8.539, 16.652], [5.378, 8.371, 23.31], [0.232, 9.745, 20.69], [1.736, 2.007, 19.643], [5.295, 2.381, 18.975], [5.352, 7.318, 19.527], [3.496, 4.642, 20.694], [3.645, 9.796, 20.708], [7.128, 5.791, 24.425], [3.628, 5.792, 24.424], [5.172, 8.523, 21.138], [8.878, 6.94, 24.846], [5.377, 9.746, 24.777], [8.657, 9.701, 17.724], [1.876, 4.499, 24.799], [5.379, 3.123, 23.331], [9.142, 6.862, 17.177], [6.158, 9.493, 16.868], [0.333, 3.343, 19.21], [0.128, 5.79, 24.424], [5.25, 6.816, 17.264], [3.626, 4.531, 22.845], [0.129, 0.534, 24.414], [7.14, 3.292, 19.179], [2.081, 1.195, 17.78], [0.969, 5.976, 17.514], [0.127, 4.532, 22.844], [5.378, 4.499, 24.799], [7.129, 4.533, 22.844], [1.888, 8.479, 20.916], [0.128, 2.009, 23.035], [8.881, 9.744, 24.779], [1.877, 6.94, 24.844], [10.368, 0.785, 19.524], [3.628, 7.255, 23.029], [0.127, 7.254, 23.027], [8.878, 8.37, 23.311], [7.054, 6.197, 19.384], [8.858, 3.419, 21.175], [1.88, 3.123, 23.33], [8.879, 1.683, 24.852], [7.128, 7.254, 23.028], [7.13, 2.009, 23.036], [2.413, 2.65, 15.815], [3.601, 5.871, 18.676], [1.883, 7.345, 18.958], [5.381, 1.684, 24.853], [1.879, 9.746, 24.779], [8.864, 6.016, 21.209], [9.023, 8.729, 21.148], [3.624, 9.78, 22.826], [3.055, 1.46, 16.615], [5.267, 4.273, 17.678], [4.457, 7.538, 12.596], [3.544, 5.387, 16.128], [8.973, 2.243, 18.346], [0.754, 5.047, 14.692], [1.666, 8.477, 17.034], [6.91, 0.762, 18.489], [10.49, 7.407, 14.899], [4.685, 9.055, 12.384], [6.949, 8.708, 19.103], [4.369, 3.344, 13.911], [4.455, 5.485, 17.369], [2.95, 1.605, 12.486], [9.994, 5.563, 17.545], [9.298, 6.008, 13.191], [1.74, 5.837, 20.381], [3.965, 8.69, 16.214], [3.127, 0.248, 15.7], [1.952, 0.5, 20.948], [9.533, 4.301, 16.898], [4.147, 7.268, 14.028], [3.647, 8.506, 18.945], [0.153, 6.233, 13.978], [7.14, 9.39, 13.542], [7.135, 9.813, 17.987]]}, "structure_after_r2SCAN": {"cell_angstrom": [10.5, 10.5, 30.0], "elements": "Si O O O O Si O Si O O O O O O O O Si O O O O Si Si O Si Si Si Si O O O O O O O O O Si O O O Si Si O O O Si O Si Si Si Si O O Si O O O O O O O Si Si O O Si Si O Si O O O O O O O Hf O O O O O O Hf Hf Hf Hf Hf Hf Hf O O Hf Hf Hf Hf Hf Hf Hf Hf Hf Hf O O O O O Hf O O O Hf O O Hf O O O O O O O O O O O O O Hf O O Hf O O O O O Hf O O O O O P O P O La O O O O O O O P O P O O La O O O O O P O P", "tags": "00000110011001011111111110001000100000011011111001110100100101001111111022111212111212111222212111111221221221112122111222122212221122221112211211111111111111111111111111", "positions_angstrom": [[9.438, 1.567, 7.283], [3.667, 6.087, 7.442], [10.252, 8.343, 5.663], [7.912, 2.169, 7.436], [0.241, 3.894, 8.564], [10.286, 9.125, 11.584], [4.965, 0.714, 13.542], [0.986, 3.529, 7.191], [6.335, 0.138, 7.198], [7.218, 5.239, 11.03], [5.992, 0.004, 11.192], [3.45, 8.221, 8.966], [4.907, 9.695, 5.306], [1.331, 2.219, 10.467], [9.073, 8.654, 8.162], [1.687, 3.852, 12.645], [1.587, 6.882, 11.588], [7.825, 1.823, 11.148], [1.122, 5.974, 10.324], [9.54, 9.284, 12.972], [1.276, 8.474, 11.573], [6.316, 6.484, 10.551], [8.708, 2.048, 12.536], [3.218, 6.816, 11.668], [10.4, 5.112, 9.61], [6.342, 1.71, 7.553], [2.511, 9.424, 8.376], [1.383, 8.343, 5.866], [8.8, 9.58, 15.406], [2.467, 2.821, 7.313], [5.47, 8.047, 7.246], [5.261, 2.635, 6.737], [8.226, 3.554, 12.912], [9.355, 0.16, 6.502], [1.267, 4.969, 6.517], [10.402, 2.577, 6.427], [9.43, 6.233, 8.903], [3.481, 10.419, 5.718], [10.253, 1.352, 8.677], [1.888, 10.373, 9.463], [5.189, 6.288, 9.418], [2.72, 5.62, 6.196], [4.168, 2.01, 12.927], [9.626, 4.389, 10.83], [6.013, 1.813, 9.165], [5.629, 6.881, 11.992], [1.359, 2.406, 12.073], [7.583, 8.795, 5.917], [6.082, 9.27, 6.382], [6.245, 1.566, 10.755], [5.627, 10.01, 12.7], [8.791, 7.635, 9.359], [2.229, 6.995, 5.432], [10.275, 0.04, 10.851], [9.071, 9.065, 6.573], [2.196, 9.582, 5.147], [-0.165, 2.001, 12.542], [1.453, 8.596, 7.472], [3.56, 4.339, 5.53], [7.238, 7.582, 9.802], [3.37, 10.364, 7.358], [9.492, 8.041, 10.719], [4.518, 7.212, 8.255], [3.714, 2.834, 6.216], [8.23, 1.0, 13.653], [0.995, 6.447, 13.044], [8.373, 9.898, 13.921], [8.493, 4.776, 11.918], [3.359, 1.071, 17.045], [0.699, 0.884, 9.848], [5.127, 2.412, 11.621], [3.457, 1.497, 5.286], [-1.082, 9.128, 22.681], [2.422, 1.354, 22.889], [0.622, 2.716, 21.104], [-1.132, 7.681, 18.912], [3.411, 0.138, 19.773], [5.921, -0.118, 24.27], [4.182, 2.706, 20.898], [5.917, 9.128, 22.683], [2.257, 2.571, 19.127], [3.932, 5.208, 20.76], [8.517, 4.989, 18.851], [4.169, 6.289, 24.701], [5.937, 3.975, 20.602], [2.42, -0.12, 24.268], [9.314, 4.017, 20.617], [7.533, 6.731, 19.596], [2.132, 3.8, 14.624], [0.669, 7.719, 23.166], [7.67, 2.472, 23.185], [7.668, 3.846, 24.654], [0.671, 1.032, 24.705], [9.238, 8.056, 16.66], [4.17, 7.719, 23.165], [-0.964, 9.154, 20.537], [0.547, 1.403, 19.425], [4.138, 1.721, 18.866], [4.222, 6.71, 19.492], [2.322, 3.982, 20.573], [2.481, 9.18, 20.594], [5.919, 5.138, 24.28], [2.419, 5.139, 24.279], [4.019, 7.92, 21.054], [7.669, 6.288, 24.7], [4.168, 9.093, 24.632], [7.47, 9.013, 17.47], [0.667, 3.846, 24.654], [4.17, 2.471, 23.186], [8.195, 6.284, 16.836], [4.985, 8.934, 16.763], [-0.851, 2.742, 19.043], [-1.081, 5.138, 24.278], [4.27, 6.292, 17.294], [2.417, 3.879, 22.7], [-1.08, -0.118, 24.268], [5.928, 2.73, 18.972], [0.895, 0.768, 17.473], [-0.052, 5.384, 17.432], [-1.082, 3.88, 22.699], [4.169, 3.847, 24.654], [5.92, 3.881, 22.699], [0.682, 7.86, 20.794], [-1.08, 1.357, 22.89], [7.672, 9.091, 24.633], [0.668, 6.288, 24.699], [9.193, 0.165, 19.299], [2.42, 6.602, 22.884], [-1.082, 6.602, 22.882], [7.67, 7.718, 23.166], [5.904, 5.58, 19.312], [7.668, 2.784, 20.995], [0.671, 2.471, 23.185], [7.67, 1.031, 24.707], [5.919, 6.602, 22.882], [5.921, 1.356, 22.891], [1.631, 2.158, 15.529], [2.499, 5.294, 18.556], [0.776, 6.748, 18.913], [4.172, 1.031, 24.708], [0.67, 9.094, 24.634], [7.734, 5.381, 21.05], [7.85, 8.102, 20.998], [2.415, 9.127, 22.68], [1.989, 0.89, 16.396], [4.005, 3.683, 17.313], [4.303, 7.385, 12.637], [2.519, 5.266, 15.977], [7.806, 1.712, 18.136], [0.131, 4.716, 14.55], [0.671, 7.964, 17.125], [5.83, 0.146, 18.372], [9.924, 7.139, 14.863], [4.395, 8.923, 12.468], [5.811, 8.108, 18.986], [3.941, 3.192, 13.99], [3.388, 5.03, 17.263], [2.648, 1.477, 12.519], [8.966, 5.002, 17.34], [9.06, 5.965, 12.891], [0.595, 5.187, 20.276], [2.895, 8.11, 16.164], [2.015, -0.329, 15.492], [0.782, -0.125, 20.705], [8.546, 3.728, 16.683], [4.035, 7.014, 14.041], [2.542, 7.889, 18.902], [-0.248, 6.026, 13.927], [6.891, 9.326, 13.442], [5.999, 9.194, 17.864]]}, "run_times": ["melt and quench of 2 cells with the learned potential PET-MAD, 64 runs (170 atoms): 2,454 to 5,757 s each on 4 vCPUs (AMD EPYC, Intel Xeon).", "r²SCAN relaxation, 128 runs (170 atoms): 108 to 1,222 s each on 16 vCPUs (AMD EPYC, Intel Xeon).", "HSE06 single point, 4 runs (170 atoms): 408 to 921 s each on 16 vCPUs (AMD EPYC, Intel Xeon)."]}